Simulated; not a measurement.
{"formula": "Cs2RbF3", "space_group": "I4/mmm", "property": "effective masses", "method": {"name": "r²SCAN without spin–orbit coupling or phonons, as the bare bands' conductivity masses, averaged over each edge's carriers at 300 K", "program": "The DFT code and BoltzTraP2 26.3.1", "known_error": "In our tests against HSE06 with spin–orbit coupling, r²SCAN's mean masses were 8% off for the electrons of 12 semiconductors and 13% off for the holes of nine, which were mostly too light."}, "notes": ["A carrier's mass is the harmonic mean over directions.", "The distance to the next band is the least at one k-point, among the states within 0.1 eV of the edge.", "Coordinates of k are in the reciprocal axes of the conventional cell.", "The remaining notes are on the crystal's structure and ground state.", "The gap of a halide in r²SCAN is typically 25 to 35% too narrow, by our tests."], "structure": {"cell": {"a": 4.175, "c": 17.682}, "sites": [["Cs", "4e", 0, 0, 0.3346], ["Rb", "2a", 0, 0, 0], ["F", "2b", 0, 0, 0.5], ["F", "4e", 0, 0, 0.1591]], "relaxed_in": "r²SCAN", "starting_structure": "a calculated one, made by putting other elements into a structure from the Materials Project or the Crystallography Open Database and relaxing it with the learned potential PET-OMat"}, "values": {"electron_mass_mₑ": 0.45, "electron_masses_by_direction_mₑ": {"in the ab plane": 0.46, "along c": 0.45}, "electron_density_of_states_mass_mₑ": 0.45, "effective_density_of_conduction_states_at_300_K_per_cm3": 7.5e+18, "conduction_bottom_at": "Γ", "distance_to_the_next_conduction_band_eV": 0.47, "hole_mass_mₑ": 2.2, "hole_masses_by_direction_mₑ": {"in the ab plane": 1.5, "along c": 42}, "hole_density_of_states_mass_mₑ": 7.2, "effective_density_of_valence_states_at_300_K_per_cm3": 4.9e+20, "valence_top_at": "zone-boundary point k = (0.5, 0.5, 0)", "distance_to_the_next_valence_band_eV": 0.0}, "ground_state": {"method": "r²SCAN", "program": "dft", "energy_above_hull_meV_per_atom": 10, "magnetic_order": "none"}, "run_times": {"this_property": ["r²SCAN single point with band energies, 5 runs (6 atoms, 64 k-points): from 5 s (bands at 1 k-point) to 22 s (bands at 246 k-points) on 4 vCPUs (Intel Xeon), summing to 66 s.", "r²SCAN single point with band energies, 2 runs (6 atoms, 64 k-points, bands at 320 k-points): 4 to 10 s each on 16 vCPUs (Intel Xeon).", "BoltzTraP2, band interpolation and Boltzmann transport (6 atoms, 9 bands, 579 irreducible k-points): 28 s on 4 vCPUs (AMD EPYC).", "Together these used 10 vCPU-minutes."]}}